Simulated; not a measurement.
{"formula": "LaMg2Pd4Zn", "space_group": "R-3m", "property": "optical response and colour of a metal", "method": {"name": "r²SCAN", "program": "dft", "known_error": "In our tests on 21 metals, its reflectance near 633 nm missed the measured one by 4 percentage points in the median, but by 19 to 28 in copper, TiN and AuAl₂, and in an earlier test by 38 in VN."}, "notes": ["The spectrum is that of independent particles, without local fields or spin–orbit coupling. The free electrons' damping isn't calculated, but taken as 0.1 eV. The transitions between bands are smeared by 0.1 eV, and their lifetimes, which would smooth peaks and dips, are left out.", "A reflectance is a flat surface's at normal incidence, and the colour is that of its mirror reflection in daylight. They and ε are means over polarisations. The film is free-standing and has that mean ε, and the sunlight is AM1.5G. The sphere is far smaller than the wavelength, and a value for a range is a mean over photon energy.", "r²SCAN misplaces the f levels of La, so the transitions from or to them are unreliable.", "The lowest plasmon is taken as the first energy at which ε₁ rises through zero with an ε₂ under 2, or under 5 if that zero is sharp. The strongest peak of energy loss can lie far higher. Over 8 eV ε₁ often grazes zero, so the plasmon can be many eV wide, and another zero could have counted. Its energy hasn't been tested against measurement."], "values": {"unscreened_plasma_energy_of_free_electrons_eV": 4.52, "least_unscreened_plasma_energy_over_polarisations_eV": 4.47, "polarisation_of_plasmon_and_onset": "none, as they are those of the mean ε", "lowest_plasmon_eV": 11.21, "interband_onset_eV": null, "reflectance_percent": {"450 nm": 49, "550 nm": 58, "633 nm": 71, "650 nm": 72}, "permittivity_at_633_nm": {"ε1": -11, "ε2": 10}, "interband_ε2": {"0.5 eV": 91, "0.75 eV": 65, "1 eV": 44, "1.25 eV": 28, "1.5 eV": 19, "2 eV": 9.6, "3 eV": 9.0, "5 eV": 4.7}, "plasmonic_quality_−ε1/ε2_at_633_nm": 1.1, "colour_CIELAB": {"L*": 82, "a*": 4, "b*": 10, "C*": 11}, "sunlight_absorbed_by_an_opaque_piece_percent": 31, "daylight_through_a_10_nm_film_percent": 39, "width_of_hyperbolic_range_eV": 0.0, "absorption_of_a_small_sphere_in_water_um2_per_um3": {"400 to 700 nm": 26, "700 to 1350 nm": 3.8}, "mean_interband_ε2_from_800_to_2500_nm": 46}, "structure": {"cell": {"a": 4.384, "c": 26.432}, "sites": [["La", "3a", 0, 0, 0], ["Mg", "6c", 0, 0, 0.2339], ["Pd", "6c", 0, 0, 0.1321], ["Pd", "6c", 0, 0, 0.4028], ["Zn", "3b", 0, 0, 0.5]], "relaxed_in": "r²SCAN", "starting_structure": "a calculated one from the Alexandria database"}, "ground_state": {"method": "r²SCAN", "program": "dft", "energy_above_hull_meV_per_atom": 92, "magnetic_order": "none"}, "notes_on_the_results": {"notes": ["The mean ε₁ first rises through zero at 7.55 eV, but with an ε₂ of 2.3 that is too damped to count as a plasmon. With such a loss a zero counts only if its width is under a fifth of its energy, and this one's width is 3.11 eV. The lowest zero that is sharp, or has little loss, is the plasmon at 11.21 eV. By axis, the lowest plasmons are: none under 8 eV (a zero at 6.94 eV is too damped) across c and 7.85 eV along c.", "The mean ε₂ of the transitions between bands is already over 1 at 0.3 eV, the lowest energy that is looked at, so no onset is given. A clear window, in which it stays under 1 just above the plasmon, is looked for only where the plasmon lies under 5 eV.", "The absorption of a small sphere of it in water has no strong, clear peak between 0.5 and 5 eV, but rises to 97 μm² per μm³ by 5 eV. The sphere's plasmon needs ε₁ near −3.5 and a small ε₂.", "From 6.95 eV to 7.84 eV, ε₁ is negative for one polarisation and positive for another. But to count as hyperbolic it has to be larger in size than ε₂ in both, and no such range is 0.05 eV wide. Within that stretch it comes nearest at 7.61 eV, where ε is 0.23 + 2.4i across c and −0.19 + 1.9i along c."]}, "run_times": {"this_property": ["r²SCAN single point with independent-particle optics (8 atoms, 400 k-points, 135 bands, k·p interpolation between the k-points): 2.5 min on 4 vCPUs (Intel Xeon)."]}}